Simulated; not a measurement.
{"formula": "Ta2VSe6", "space_group": "C2/m", "property": "band gap", "method": {"name": "HSE06, without phonons or spin–orbit coupling", "program": "dft", "known_error": "In our tests on 44 magnetic insulators of 3d metals, HSE06 missed the measured gap, mostly an edge of absorption, by 0.7 eV on average, and was usually too wide."}, "notes": ["Whether the gap is direct is judged in the zone of the magnetic cell, which is twice as large as the crystal's primitive cell and folds its bands.", "HSE06 can open a false gap in a magnetic chalcogenide, pnictide or intermetallic compound of V, Cr, Fe, Co or Ni that is really a metal, or make a real gap far too wide: in one of our tests three times the measured one.", "HSE06 with spin–orbit coupling isn't set up here for magnets.", "Spin–orbit coupling, which is left out, may change this gap.", "The remaining notes are on the crystal's structure and ground state.", "Without a U, r²SCAN+rVV10 can turn an insulating sulfide or selenide with moments into a metal, as r²SCAN did GaV₄S₈ in our tests, though most such metals had no gap in HSE06 either.", "r²SCAN+rVV10 can give a metal moments that are too large, or that the real one lacks, and can choose the wrong order."], "caution": "The crystal's structure or ground state is in some doubt; see the notes after the results.", "structure": {"cell": {"a": 16.34, "b": 3.529, "c": 7.545, "beta": 108.63}, "sites": [["Ta", "4i", 0.3499, 0, 0.6862], ["V", "2a", 0, 0, 0], ["Se", "4i", 0.1649, 0, 0.0792], ["Se", "4i", 0.1719, 0, 0.577], ["Se", "4i", 0.5059, 0, 0.7521]], "relaxed_in": "r²SCAN+rVV10", "starting_structure": "a calculated one from the Alexandria database"}, "values": {"band_gap_eV": 0.32, "gap_type": "indirect", "least_direct_gap_eV": 0.4, "band_gap_with_spin_orbit_eV": null}, "ground_state": {"method": "r²SCAN+rVV10", "program": "dft", "energy_above_hull_meV_per_atom": 0, "band_gap_eV": 0.0, "band_gap_with_spin_orbit_eV": 0.0, "magnetic_order": "antiferromagnetic"}, "notes_on_the_results": {"notes": ["The remaining notes are on the crystal's structure and ground state.", "In its magnetic order, a distortion strains the crystal by up to 0.3% and shifts atoms by up to 0.07 Å, which is averaged out in the structure that is given."]}, "run_times": {"this_property": ["HSE06 single point with band energies, 3 runs (18 atoms, 48 k-points, spin-polarised): from 85 s (bands at 8 k-points) to 91 s (bands at 15 k-points) on 32 vCPUs (AMD EPYC), summing to 4.5 min.", "PBEsol+U single point, 4 runs (18 atoms, 8 k-points, spin-polarised): 7 to 17 s each on 4 vCPUs, summing to 54 s.", "PBEsol+U search for the lowest filling of the orbitals (18 atoms, 8 k-points, spin-polarised, light settings): 49 s on 4 vCPUs (Intel Xeon Platinum 8488C).", "HSE06 single point with band energies (18 atoms, 48 k-points, bands at 8 k-points, spin-polarised): 16 min on 32 vCPUs (Intel Xeon).", "Together these used 11 vCPU-hours."]}}